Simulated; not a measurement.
{"formula": "AgIn2SbTe2", "space_group": "Cmc2_1", "property": "point defect", "of": {"defect": "Ag on In's site"}, "method": {"name": "HSE06 supercell at one k-point, with the atoms held where r²SCAN+rVV10 left them after a search in PBEsol, and corrected for its size", "program": "VASP 6.6.1, with our DFT code for the band gap and the permittivities, and pydefect 0.10.1 for the correction"}, "notes": ["Only the nearest neighbours are listed, so longer bonds may be left out.", "The remaining notes are on the crystal's structure and ground state.", "r²SCAN+rVV10 puts Cu's and Ag's filled d levels too high, so such a compound's gap is typically 0.6 to 1.1 eV too narrow, and can close."], "caution": "Some of these results are doubtful; see the notes after them.", "structure": {"cell": {"a": 13.727, "b": 7.895, "c": 7.571}, "sites": [["Ag", "4a", 0, 0.1789, 0], ["In", "8b", 0.154, 0.3202, 0.4859], ["Sb", "4a", 0, 0.1376, 0.3532], ["Te", "8b", 0.168, 0.3369, 0.8666]], "relaxed_in": "r²SCAN+rVV10", "starting_structure": "a calculated one from the Alexandria database"}, "values": {"host_band_gap_eV": 0.47, "stable_charges": [0, -1, -2], "further_charges_may_be_stable": true, "transition_levels": [{"charges": "0/-1", "above_valence_band_eV": null, "below_conduction_band_eV": null}, {"charges": "-1/-2", "above_valence_band_eV": null, "below_conduction_band_eV": null}]}, "ground_state": {"method": "r²SCAN+rVV10", "program": "our DFT code", "energy_above_hull_meV_per_atom": 85, "magnetic_order": "none"}, "notes_on_the_results": {"notes": ["Charges from 0 to −4 were calculated, in a supercell of 48 atoms whose images lie 10.9 Å apart. There, at one mean-value k-point, away from Γ, VASP relaxed 15 defect structures with PBEsol, and then, with r²SCAN+rVV10, the best at each charge that the defect held. A relaxation stops, often at its first step in the second functional, once it is predicted to gain under 4 meV more in the first or 8 meV in the second, and that gain is counted. One that runs out of steps may have up to 50 meV left. The size correction (after Kumagai and Oba) uses a static permittivity of 13.1 to 16.0 by axis, from our DFT code's perturbation theory with r²SCAN. That functional gives this crystal a direct gap of only 0.37 eV, so the permittivity is a rough one, from a coarse k-mesh that avoids the points of high symmetry.", "VASP then ran HSE06 on three of the defect's structures and on the perfect cell, with the atoms held. Those are the states that were stable in r²SCAN or might become so, with any other spin that lay lowest in PBEsol but that neither of the two could hold, and the hybrid hasn't tested any other charge. The valence-band top is the perfect cell's highest level, moved by r²SCAN's step from its k-point to the true top, and the gap of 0.5 eV is HSE06's by our DFT code. These values leave out spin–orbit coupling, which narrows the ground state's gap by 0.08 eV.", "A carrier that is widely spread in r²SCAN isn't shown to be localised in the hybrid. In so small a cell its exchange with itself and the size correction then make its level too deep, so that isn't settled. In our tests such acceptors came out 0.15 to 0.35 eV deeper than measured.", "As the Fermi level rises through the gap, the defect's charge goes from 0 to −1, then −2. (0/−1) isn't settled: at a charge of 0, a further hole may well be held like the one before it, but this method can't show by how much. (−1/−2) isn't settled, and came out 0.44 eV above the valence-band top and 0.03 eV below the conduction-band bottom. It isn't known whether the defect can turn positive.", "Counting from the valence-band top, the study from r²SCAN+rVV10's energies, in the same gap, has (0/−1) not settled; (−1/−2) at 0.30 eV.", "At a charge of −2, it has 1 Sb at 2.68 Å and 3 Te at 2.77 to 2.83 Å, where In had 1 Sb at 2.75 Å and 3 Te at 2.86 to 2.89 Å. At a charge of −1, with one unpaired electron and 36% of the atoms' spin on one Sb, it has 1 Sb at 2.74 Å and 3 Te at 2.77 Å, where In had 1 Sb at 2.75 Å and 3 Te at 2.86 to 2.89 Å, and lies 0.3 Å off the site.", "Where Ag has a partly filled d or f shell, its levels are less sure, since its structures and spins come from semilocal functionals, and a hybrid too can misplace such a shell. That near the conduction-band bottom, and at so high a charge, (−1/−2) may not lie in the gap at all, given the error of the correction for the cell's size.", "These further numbers aren't settled. By HSE06's own states, at 0, −1 and −2, (0/−1) lies 0.05 eV inside the valence band. The energy of so spread a hole depends on the cell. At its one k-point, the perfect crystal's highest filled level lies 0.34 eV below the valence-band top, and the hole gains up to 0.08 eV by exchange with itself."], "on_the_method": {"known_error": "This sort of defect wasn't checked systematically, but donors' levels deeper than 0.1 eV were 0.3 eV from measured ones on average, and anion vacancies' 0.5 eV."}}, "run_times": {"this_property": ["Our DFT code, r²SCAN single point, 2 runs (12 atoms): 17 s (3×3×3 k-mesh) and 32 s (96 k-points) on 4 vCPUs (AMD EPYC).", "Our DFT code, r²SCAN single point with band energies (12 atoms, 72 k-points, bands at 76 k-points): 24 s on 16 vCPUs (AMD EPYC).", "Our DFT code, r²SCAN single point with band energies, 5 runs (12 atoms, 72 k-points): from 34 s (bands at 7 k-points) to 37 s (bands at 10 k-points) on 4 vCPUs (AMD EPYC), summing to 2.9 min.", "Our DFT code, HSE06 single point with band energies, 2 runs (12 atoms, 36 k-points): 3.8 min (bands at 4 k-points) and 5.8 min (bands at 3 k-points) on 16 vCPUs (Intel Xeon).", "Our DFT code, HSE06 single point (12 atoms, 36 k-points): 4.2 min on 16 vCPUs (Intel Xeon).", "Our DFT code, r²SCAN single point with band energies (12 atoms, 60 k-points, bands at 4 k-points): 22 s on 4 vCPUs (Intel Xeon).", "Our DFT code, r²SCAN DFPT permittivity and Born charges with their ground state (12 atoms, 3×3×3 k-mesh): 3.1 min on 16 vCPUs (AMD EPYC).", "Our DFT code, r²SCAN DFPT Γ-point phonons with their ground state (12 atoms, 3×3×3 k-mesh): 54 min on 16 vCPUs (Intel Xeon).", "pydefect, finite-size charge corrections, 16 runs: 2 to 4 s each on 4 vCPUs, summing to 40 s.", "Its runs, timed or not, include those on the perfect crystal, and the semilocal search for the defect's structures."]}}